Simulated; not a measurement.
{"formula": "MgTi5In2", "space_group": "Amm2", "property": "orbital make-up of the electronic states", "method": {"name": "r²SCAN, with Löwdin's projections of the states", "program": "our DFT code", "known_error": "In our tests on 61 crystals, our DFT code and VASP agreed within 0.05 eV on a centre and 1 point on a share nine times in ten, but another choice of orbitals often changes a share by 10 to 60% of itself, and typically moves a centre by 0.1 eV, or by 0.3 for an early metal's d and 0.7 for a metal's p."}, "notes": ["Our DFT code projects the states on free atoms' orbitals, made orthogonal by Löwdin's method, and our own script averages over energy, so counts and shares are approximate.", "A shell's centre is the mean energy of the middle 80% of its filled states, over all its element's atoms, and its marks are the means around their 10% and 90% points. Its count includes its share of the bonds, so a formally empty shell has one too.", "Energies are from the Fermi level, and states are counted down to −17 eV. A shell may have gaps between its marks, so its centre is a mean and needn't be a level. Weight in a distant band can pull a mark far out, and the centre too.", "Densities of states are of both spins, and are converged to about 5%, except beside narrow peaks and in dips. Those at the Fermi level are averaged over about 0.1 eV, so beside a steep edge they take in its tail.", "The rest of the states lies in shells that aren't named, such as most elements' outer s, or in no orbital, as between the atoms. Most metals' empty p shells aren't projected on, so their neighbours' counts and shares take in part of that weight.", "These states are calculated without spin–orbit coupling, which would split In 5p.", "The remaining notes are on the crystal's structure and ground state.", "r²SCAN can give a metal moments that are too large, or that the real one lacks, and can choose the wrong order."], "values": {"filled_shells": {"Ti 3d": {"electrons_per_atom": 2.9, "centre_eV": -1.36, "lower_mark_eV": -3.1, "upper_mark_eV": -0.3}, "In 5s": {"electrons_per_atom": 1.3, "centre_eV": -6.18, "lower_mark_eV": -7.6, "upper_mark_eV": -3.2}, "In 5p": {"electrons_per_atom": 3.0, "centre_eV": -2.35, "lower_mark_eV": -4.7, "upper_mark_eV": -0.8}}, "states_at_the_fermi_level_per_eV_per_atom": 0.47, "mean_states_per_eV_per_atom_in_ranges_from_the_fermi_level": {"−1.5 to 0 eV": 0.96, "−0.3 to 0 eV": 0.67, "0 to 0.3 eV": 0.57, "0 to 1.5 eV": 0.98}, "shares_at_the_fermi_level_percent": {"Ti 3d": 82, "In 5p": 9, "the rest": 9}, "states_at_the_fermi_level_per_eV_per_atom_of_its_element": {"Ti 3d": 0.62, "In 5s": 0.007, "In 5p": 0.17}}, "structure": {"cell": {"a": 4.812, "b": 5.916, "c": 10.655}, "sites": [["Mg", "2a", 0, 0, 0], ["Ti", "2b", 0.5, 0, 0.3488], ["Ti", "4d", 0, 0.2332, 0.249], ["Ti", "4e", 0.5, 0.2569, 0.6057], ["In", "2a", 0, 0, 0.5073], ["In", "2b", 0.5, 0, 0.8439]], "relaxed_in": "r²SCAN", "starting_structure": "a calculated one from the Open Quantum Materials Database"}, "ground_state": {"method": "r²SCAN", "program": "our DFT code", "energy_above_hull_meV_per_atom": 25, "magnetic_order": "ferromagnetic"}, "notes_on_the_results": {"notes": ["Within 1.5 eV of the Fermi level the density of states, per eV and atom and averaged over about 0.1 eV, is highest (1.46) at the upper end of that range. Within 1.5 eV of the Fermi level it is lowest (0.47) at the Fermi level."]}, "run_times": {"this_property": ["Our DFT code, r²SCAN single point with density of states (8 atoms, 392 k-points, 2,366-point k-mesh for the density of states, spin-polarised): 88 s on 16 vCPUs (AMD EPYC)."]}}